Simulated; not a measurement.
{"formula": "LiCuMn2O6", "space_group": "Cm", "property": "orbital make-up of the electronic states", "method": {"name": "r²SCAN+U (U = 3 eV on Cu and 1.7 eV on Mn), with Löwdin's projections of the states", "program": "our DFT code", "known_error": "In our tests on eleven compounds of Cr to Ni, VASP's U, which acts on other orbitals than our DFT code's, gave the d states 1 to 9 points more of the valence edge, in one made the lowest empty state another band's, and moved the d states' centre up by up to 0.4 eV and the anion's p down by up to 0.6 in the five where those were compared, while another choice of orbitals often changes a share by 10 to 60% of itself."}, "notes": ["Our DFT code projects the states on free atoms' orbitals, made orthogonal by Löwdin's method, and our own script averages over energy, so counts and shares are approximate.", "A shell's centre is the mean energy of the middle 80% of its filled states, over all its element's atoms, and its marks are the means around their 10% and 90% points. Its count includes its share of the bonds, so a formally empty shell has one too.", "What a shell has below the lowest energy that is counted, as in the 2s bands of N, O and F, is left out, so its count can be short.", "Energies are from the valence-band top, and states are counted down to −12 eV. A shell may have gaps between its marks, so its centre is a mean and needn't be a level. Weight in a distant band can pull a mark far out, and the centre too.", "The U lowers the filled states of the shell that it acts on and raises the empty ones, so these figures depend on its size.", "The shares of the highest filled and the lowest empty state are means over any states that are degenerate with them. Those within 0.3 eV can differ, since a flatter band nearby can outweigh that state.", "The rest of the states lies in shells that aren't named, such as most elements' outer s, or in no orbital, as between the atoms. Most metals' empty p shells aren't projected on, so their neighbours' counts and shares take in part of that weight.", "The remaining notes are on the crystal's structure and ground state.", "In our tests on oxides, the gap in r²SCAN with a U missed measured ones by 0.5 eV on average, and was about as often too wide as too narrow.", "r²SCAN+U can choose the wrong magnetic order, or give one to a crystal that really has none."], "caution": "The crystal's structure or ground state is in some doubt; see the notes after the results.", "values": {"filled_shells": {"Cu 3d": {"electrons_per_atom": 9.1, "centre_eV": -3.89, "lower_mark_eV": -5.8, "upper_mark_eV": -1.8}, "Mn 3d": {"electrons_per_atom": 4.8, "centre_eV": -3.69, "lower_mark_eV": -5.8, "upper_mark_eV": -1.0}, "O 2p": {"electrons_per_atom": 4.9, "centre_eV": -2.75, "lower_mark_eV": -5.5, "upper_mark_eV": -0.5}}, "shares_within_0.3_eV_of_the_valence_band_top_percent": {"O 2p": 84, "Mn 3d": 11, "Cu 3d": 3, "the rest": 2}, "shares_within_0.3_eV_of_the_conduction_band_bottom_percent": {"O 2p": 52, "Cu 3d": 35, "Mn 3d": 8, "the rest": 5}, "shares_of_the_highest_filled_state_percent": {"O 2p": 87, "Mn 3d": 11, "Cu 3d": 1, "the rest": 2}, "shares_of_the_lowest_empty_state_percent": {"O 2p": 48, "Cu 3d": 37, "Mn 3d": 10, "the rest": 6}}, "structure": {"cell": {"a": 15.979, "b": 2.779, "c": 5.671, "beta": 106.85}, "sites": [["Li", "2a", 0, 0, 0], ["Cu", "2a", 0.2949, 0, 0.4508], ["Mn", "2a", 0.6192, 0, 0.4118], ["Mn", "2a", 0.9746, 0, 0.5123], ["O", "2a", 0.0979, 0, 0.6204], ["O", "2a", 0.1228, 0, 0.2028], ["O", "2a", 0.4654, 0, 0.7237], ["O", "2a", 0.4909, 0, 0.2929], ["O", "2a", 0.7408, 0, 0.563], ["O", "2a", 0.8516, 0, 0.348]], "relaxed_in": "r²SCAN+U (U = 3 eV on Cu and 1.7 eV on Mn)", "starting_structure": "a calculated one from the Alexandria database"}, "ground_state": {"method": "r²SCAN+U", "program": "our DFT code", "energy_above_hull_meV_per_atom": 108, "magnetic_order": "antiferromagnetic"}, "notes_on_the_results": {"notes": ["The remaining notes are on the crystal's structure and ground state.", "The electrons with a U may settle in several states, and this is the lowest that a search found in this cell."]}, "run_times": {"this_property": ["Our DFT code, r²SCAN+U single point with density of states (20 atoms, 100 k-points, 880-point k-mesh for the density of states, spin-polarised): 9.6 min on 16 vCPUs (Intel Xeon)."]}}